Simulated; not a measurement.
{"formula": "K4Mo2O6S2·3H2O", "space_group": "C2/c", "property": "effective masses", "method": {"name": "r²SCAN without spin–orbit coupling or phonons, as the bare bands' conductivity masses, averaged over each edge's carriers at 300 K", "program": "The DFT code and BoltzTraP2 26.3.1"}, "notes": ["A carrier's mass is the harmonic mean over directions.", "The distance to the next band is the least at one k-point, among the states within 0.1 eV of the edge.", "A density-of-states mass gives the effective density of states at 300 K, and can lie under the conductivity mass where a band isn't parabolic.", "Values are capped at 50 mₑ. A heavier mass is only rough, and the interpolation's noise can make it far too light.", "Coordinates of k are in the reciprocal axes of the conventional cell.", "The remaining notes are on the crystal's structure and ground state.", "In a wide-gap oxide of Ti, V, Nb, Ta, Mo or W, the gap in r²SCAN is typically 0 to 15% below the measured edge of absorption, by our tests."], "caution": "Some of these results are doubtful; see the notes after them.", "values": {"electron_mass_mₑ": 6.0, "electron_masses_by_direction_mₑ": {"along b": 3.2, "along a": 5.5, "normal to the ab plane": "over 50"}, "electron_density_of_states_mass_mₑ": 6.5, "effective_density_of_conduction_states_at_300_K_per_cm3": 4.2e+20, "conduction_bottom_at": "zone-boundary point k = (0.5, 0.5, 0)", "distance_to_the_next_conduction_band_eV": 0.0, "hole_mass_mₑ": 19, "hole_masses_by_direction_mₑ": {"along a": 12, "along b": 15, "normal to the ab plane": "over 50"}, "hole_density_of_states_mass_mₑ": 14, "effective_density_of_valence_states_at_300_K_per_cm3": 1.3e+21, "valence_top_at": "Γ", "distance_to_the_next_valence_band_eV": 0.0}, "structure": {"cell": {"a": 9.867, "b": 8.356, "c": 18.492, "beta": 99.34}, "sites": [["K", "8f", 0.0677, 0.1944, 0.0611], ["K", "8f", 0.2067, 0.0134, 0.7861], ["Mo", "8f", 0.0757, 0.3842, 0.8794], ["O", "4e", 0, 0.2097, 0.25], ["O", "8f", 0.0201, 0.4425, 0.1493], ["O", "8f", 0.1627, 0.4097, 0.9693], ["O", "8f", 0.1949, 0.1148, 0.4286], ["O", "8f", 0.1993, 0.3431, 0.8241], ["H", "8f", 0.0042, 0.2844, 0.2096], ["H", "8f", 0.2378, 0.304, 0.5789], ["H", "8f", 0.2455, 0.0446, 0.4659], ["S", "8f", 0.0647, 0.1728, 0.6235]], "relaxed_in": "r²SCAN", "starting_structure": "a calculated one from the Materials Project"}, "ground_state": {"method": "r²SCAN", "program": "dft", "energy_above_hull_meV_per_atom": 0, "magnetic_order": "none"}, "notes_on_the_results": {"notes": ["Electrons, whose edge lies at the zone-boundary point k = (0.5, 0.5, 0): 3.22 mₑ along b, 5.48 along a and 150 normal to the ab plane, with a harmonic mean of 6.00. Their density-of-states mass, with all bands and valleys, is 6.53 mₑ. At the edge's own wavevector, the next band lies 0.09 eV higher. Among the states within 0.1 eV of the edge, that vertical distance falls to zero.", "Holes, whose edge lies at Γ: 11.7 mₑ along a, 14.6 along b and 730 normal to the ab plane, with a harmonic mean of 19.3. Their density-of-states mass, with all bands and valleys, is 14.2 mₑ. At the edge's own wavevector, the next band lies 0.01 eV lower. Among the states within 0.1 eV of the edge, that vertical distance falls to zero."], "on_the_method": {"known_error": "We have no test on bands as narrow as its electrons' and holes', whose masses depend strongly on the functional, and whose real carriers often hop as small polarons."}}, "run_times": {"this_property": ["r²SCAN single point with band energies, 4 runs (46 atoms, 15 k-points): from 15 s (bands at 30 k-points) to 2.7 min (bands at 320 k-points) on 16 vCPUs (AMD EPYC), summing to 6.2 min.", "BoltzTraP2, band interpolation and Boltzmann transport (46 atoms, 16 bands, 171 irreducible k-points): 6 s on 4 vCPUs (AMD EPYC).", "Together these used 1.7 vCPU-hours."]}}